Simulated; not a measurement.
{"formula": "CaPdPt2O6", "space_group": "Cmmm", "property": "dielectric response", "method": {"name": "r²SCAN perturbation theory, at 0 K", "program": "dft", "known_error": "In our tests against measurements, in r²SCAN, electronic permittivities over 5, in transition metals' compounds, were typically 16% too high (12 crystals), and static ones under 20 in those compounds were 13% off (10, mostly measured at room temperature)."}, "notes": ["In our tests on crystals that have gaps under 1.5 eV and no Pb or Bi, the electronic permittivity was up to 40% off.", "The indices and the reflectance, at normal incidence, hold well below the gap and above the vibrations, and the polarisability is by Clausius and Mossotti's relation. A single permittivity is a mean over directions, and the single index and the reflectance follow from the mean electronic permittivity. The principal indices are listed lowest first, and the birefringence is their spread.", "Tensors have x along a and y in the plane of a and b, and a Born tensor is that of the atom at its site's listed position, with a row for each direction of the field. An element's sites are numbered in the structure's order.", "The listed frequencies are harmonic, at Γ and transverse, with each degenerate set given once. Stability away from Γ wasn't calculated.", "The values leave out spin–orbit coupling."], "caution": "Some of these results are doubtful; see the notes after them.", "values": {"static_permittivity": 12.9, "electronic_permittivity": 8.98, "ionic_permittivity": 3.93, "refractive_index": 3.0, "principal_refractive_indices": [2.901, 2.963, 3.12], "birefringence": 0.219, "reflectance_below_the_gap": 0.25, "electronic_polarisability_Å3_per_formula_unit": 20.5, "static_permittivity_tensor": [[12.9, 0, 0], [0, 11.3, 0], [0, 0, 14.5]], "electronic_permittivity_tensor": [[8.78, 0, 0], [0, 8.42, 0], [0, 0, 9.74]], "born_charges_e": [{"site": "Ca", "mean": 2.55, "tensor": [[2.18, 0, 0], [0, 3.29, 0], [0, 0, 2.18]]}, {"site": "Pd", "mean": 1.17, "tensor": [[2.1, 0, 0], [0, 2.3, 0], [0, 0, -0.89]]}, {"site": "Pt", "mean": 2.85, "tensor": [[2.25, 1.43, 0], [1.17, 1.24, 0], [0, 0, 5.05]]}, {"site": "O1", "mean": -1.77, "tensor": [[-3.08, 0, 0], [0, -1.27, 0], [0, 0, -0.97]]}, {"site": "O2", "mean": -1.47, "tensor": [[-0.65, 0.55, 0], [0.46, -1.38, 0], [0, 0, -2.36]]}], "infrared_active_frequencies_cm-1": [134, 152, 153, 176, 181, 238, 254, 290, 375, 461, 501, 573, 575, 615, 646, 673], "permittivity_that_each_adds": [0.52, 0.69, 0.33, 0.31, 0.0, 0.01, 0.02, 0.31, 0.26, 0.01, 0.02, 0.64, 0.11, 0.49, 0.18, 0.03], "other_optical_frequencies_cm-1": [119, 309, 332, 386, 515, 523, 523, 564, 630, 663, 665], "highest_polar_longitudinal_frequency_cm-1": 684}, "structure": {"cell": {"a": 7.23, "b": 10.198, "c": 3.206}, "sites": [["Ca", "2a", 0, 0, 0], ["Pd", "2b", 0.5, 0, 0], ["Pt", "4f", 0.25, 0.25, 0.5], ["O", "4j", 0, 0.1631, 0.5], ["O", "8p", 0.2064, 0.3695, 0]], "relaxed_in": "r²SCAN", "starting_structure": "a guess, made by putting other elements into another crystal's structure, and relaxing or resizing it with learned potentials"}, "ground_state": {"method": "r²SCAN", "program": "dft", "energy_above_hull_meV_per_atom": 0, "magnetic_order": "none"}, "notes_on_the_results": {"notes": ["The k-mesh may be coarse for the vibrations. It wasn't refined further, since a small error in their forces would change the static permittivity by under 4%.", "The least direct gap is only 0.65 eV in r²SCAN, whose gaps are usually too narrow, so the electronic permittivity and the figures that grow with it may be too large. In our tests r²SCAN's ε∞ was 7% above measurement in GaAs, but 29% in Cu₂O, whose band edge has d states.", "Of the 3.93 that the ions add to the mean permittivity, 0.69 comes from the vibration at 152 cm⁻¹ (kinetic energy 73% Pd and 14% Ca), 0.64 from that at 573 cm⁻¹ (89% O) and 0.52 from that at 134 cm⁻¹ (67% Pt and 24% Ca). The polar vibrations' mean frequency, weighted by what each adds and taken over inverse squares, is 205 cm⁻¹.", "The lowest optical vibration's kinetic energy is 91% Pt, and the highest one's 90% O.", "The structure's symmetry forbids piezoelectricity.", "The remaining notes are on the crystal's structure and ground state.", "In our tests on compounds of Rh, Ir, Pd, Pt or Au with oxygen or a halogen, so narrow a gap in r²SCAN was typically 45 to 65% narrower than HSE06's, which may itself be too wide."]}, "run_times": {"this_property": ["r²SCAN DFPT Γ-point phonons, permittivity and Born charges with their ground state (10 atoms, 300 k-points, further k-points of its own for the field's response): 72 s on 16 vCPUs (AMD EPYC)."]}}